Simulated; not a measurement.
{"material": "Co(0001) on YTaO₄(−111) (M′-fergusonite structure)", "family": "metal films on oxides and halides", "design": {"metal": "Co(0001)", "substrate": "YTaO4(-111)"}, "interface": "Co(0001) on YTaO₄(−111) (M′-fergusonite structure)", "metal_structure": "hcp", "model": "A clean film on a clean face, at 0 K. It is strained to a common cell with at least six of its atoms to a layer, and never to a smaller one or a multiple of that, even where the two lattices match, so it usually meets the face at many different sites. The work of adhesion is the work to part them, or twice the metal's surface energy if that is less. The contact angle follows from it by the Young–Dupré equation.", "method": "r²SCAN+rVV10 with PAW at 450 eV, in the DFT code. The learned potential PET-MAD searched for the face's reconstruction and the film's placing, and DFT relaxed the lowest that it found, with the ceramic's lower half held and the film's outer layers rigid. There is no dipole correction. Each material's crystal and surface energy, and an insulator's band edges, were calculated once beforehand, and aren't among this design's timed runs.", "check_against_measurements": {"summary": "The work of adhesion was compared with published wetting, mostly read at second hand (Harding 1970, Ogino 1973, Li 1992, Gladkikh 2015, and others). Nearly all is of liquid drops, whose works were divided by 0.78, the median ratio of the liquids' measured tensions to the calculated surface energies. On 46 pairs, changes were 0.73 J/m² off, against 0.84 for predicting none, but changes of substrate alone were no better than predicting none, and Fe, Co and Ni on silica came out about 1 J/m² too low. So the least change is supported only for a change of metal. A single contact angle, fitted to all pairs, does better, at 0.60. Pairs that reacted in the laboratory were left out, though some are allowed here, such as Ti on MgO. The angle was not scored, and the height and the barrier are unchecked. Three pairs that were found later, on Y₂O₃ and BaTiO₃, were missed by 0.4 to 0.6 J/m², and leave those figures nearly as they are. Only 16 of the listed crystals were compared, so the rest are unchecked, as are films of Sb, Bi and compounds.", "properties": {"work of adhesion": {"bar": "missed, with an error in a change of 0.73 J/m² where at most 0.45 was allowed, and 73% of signs right where 80% were needed", "least_change_taken_as_resolved": "0.8 J/m²"}}, "failed": {"a work of adhesion's change between two substrates": "an error in a change of 0.68 J/m², against a bar of 0.45 and 0.60 for predicting no change"}}, "warnings": ["The pair was screened for reactions by a potential with no spin, which can miss this metal's.", "There is no Hubbard U, and no spin unless the metal is a magnet, so electrons that pass to the oxide's cations are poorly described."], "work_of_adhesion_J_per_m2": 1.2, "work_to_part_J_per_m2": 1.2, "work_to_part_before_sides_relax_J_per_m2": 1.98, "work_to_part_by_PET_MAD_J_per_m2": 1.31, "given_back_as_sides_relax_J_per_m2": {"film": 0.22, "ceramic": 0.57}, "contact_angle_degrees": 122, "metal_surface_energy_J_per_m2": 2.55, "ceramic_surface_energy_mean_of_both_faces_J_per_m2": 1.17, "first_layer_above_highest_ceramic_atom_angstrom": 1.66, "first_layer_to_nearest_ceramic_atom": {"Co–O": {"least_angstrom": 2.01, "mean_angstrom": 2.42, "film_atoms": 9, "film_atoms_near_the_least": 6, "near_means_within_angstrom": 0.35}, "Co–Ta": {"least_angstrom": 2.73, "mean_angstrom": 3.4, "film_atoms": 9, "film_atoms_near_the_least": 3, "near_means_within_angstrom": 0.35}, "Co–Y": {"least_angstrom": 3.11, "mean_angstrom": 3.47, "film_atoms": 9, "film_atoms_near_the_least": 5, "near_means_within_angstrom": 0.35}}, "in_the_top_angstrom_of_a_cell_of_the_bare_face": "4 O", "area_angstrom2": 46.2, "film_principal_strains": [0.0428, -0.0642], "angle_as_laid_between_film_shortest_in_plane_bond_and_face_shortest_repeat_degrees": 0.0, "k_mesh": [4, 4, 1], "electron_barrier_with_HSE06_edges_eV": 1.85, "ceramic_HSE06_gap_on_its_mesh_eV": 5.75, "barrier_range_over_the_middle_atoms_eV": 0.41, "barrier_definition": "The bulk's HSE06 conduction edge, lined up on the electrostatic potential at the slab's middle atoms, less the slab's r²SCAN+rVV10 Fermi level. The range is the span of those atoms' line-ups. That span is between single sites of a thin, relaxed slab, and isn't the mean's error. In 173 test designs the innermost atoms alone moved the mean by at most about 0.25 eV.", "bulk_HSE06_and_r2SCAN_edges_seconds_on_16_CPUs": 59, "crystals": ["YTaO₄ is indexed in P2/c, with a = 5.103 Å, b = 5.430 Å, c = 5.291 Å, β = 96.4°, as DFT relaxed it. It started from the Crystallography Open Database's entry 1535553, which PET-MAD relaxed first."], "structure_relaxed_by_PET_MAD": {"cell_angstrom": [[6.927, 0.0, 0.0], [3.322, 6.67, 0.0], [0.0, 0.0, 27.06]], "elements": ["O", "O", "O", "O", "Ta", "Y", "Y", "Ta", "O", "O", "O", "O", "O", "O", "O", "O", "Ta", "Y", "Y", "Ta", "O", "O", "O", "O", "O", "O", "O", "O", "Ta", "Y", "Y", "Ta", "O", "O", "O", "O", "Co", "Co", "Co", "Co", "Co", "Co", "Co", "Co", "Co", "Co", "Co", "Co", "Co", "Co", "Co", "Co", "Co", "Co", "Co", "Co", "Co", "Co", "Co", "Co", "Co", "Co", "Co", "Co", "Co", "Co", "Co", "Co", "Co", "Co", "Co", "Co"], "positions_angstrom": [[5.484, 6.025, 5.5], [9.308, 6.428, 5.918], [4.481, 2.156, 5.817], [7.283, 2.596, 6.27], [4.143, 5.379, 6.612], [2.456, 1.751, 6.638], [7.542, 4.918, 6.705], [5.84, 1.455, 6.784], [2.725, 4.014, 6.606], [5.454, 4.443, 7.593], [0.782, 0.296, 7.666], [4.092, 0.344, 7.735], [5.765, 1.886, 8.756], [2.425, 2.093, 8.892], [7.867, 4.472, 8.924], [3.652, 4.917, 9.601], [4.082, 0.858, 9.661], [5.743, 4.022, 9.783], [0.618, 0.554, 9.878], [2.293, 3.728, 9.971], [6.037, 6.324, 10.067], [5.459, 0.09, 10.688], [3.993, 2.528, 10.738], [7.42, 2.661, 10.899], [2.185, 4.158, 11.893], [5.645, 4.318, 12.226], [0.937, 0.03, 12.196], [3.629, 0.529, 12.753], [7.364, 3.168, 12.786], [9.086, 6.308, 12.914], [3.903, 2.833, 13.018], [5.618, 6.031, 13.309], [6.002, 1.914, 13.353], [1.813, 2.29, 13.711], [7.487, 4.862, 13.765], [3.707, 4.958, 14.207], [11.867, 4.318, 15.573], [10.816, 2.129, 15.877], [12.983, 6.576, 15.785], [9.576, 4.308, 15.756], [8.509, 2.039, 15.578], [10.668, 6.479, 15.522], [14.182, 4.442, 15.611], [13.05, 2.067, 15.343], [15.272, 6.662, 15.844], [11.785, 5.729, 17.622], [10.679, 3.546, 17.68], [9.54, 1.319, 17.652], [9.485, 5.729, 17.645], [8.349, 3.486, 17.549], [7.242, 1.264, 17.423], [14.096, 5.69, 17.651], [12.993, 3.465, 17.449], [11.89, 1.281, 17.704], [11.83, 4.293, 19.556], [10.723, 2.07, 19.556], [12.938, 6.516, 19.556], [9.521, 4.293, 19.556], [8.414, 2.07, 19.556], [10.629, 6.516, 19.556], [14.139, 4.293, 19.556], [13.032, 2.07, 19.556], [15.247, 6.516, 19.556], [11.799, 5.775, 21.56], [10.692, 3.552, 21.56], [9.584, 1.329, 21.56], [9.49, 5.775, 21.56], [8.382, 3.552, 21.56], [7.275, 1.329, 21.56], [14.108, 5.775, 21.56], [13.001, 3.552, 21.56], [11.893, 1.329, 21.56]]}, "structure_relaxed_by_DFT": {"cell_angstrom": [[6.927, 0.0, 0.0], [3.322, 6.67, 0.0], [0.0, 0.0, 27.06]], "elements": ["O", "O", "O", "O", "Ta", "Y", "Y", "Ta", "O", "O", "O", "O", "O", "O", "O", "O", "Ta", "Y", "Y", "Ta", "O", "O", "O", "O", "O", "O", "O", "O", "Ta", "Y", "Y", "Ta", "O", "O", "O", "O", "Co", "Co", "Co", "Co", "Co", "Co", "Co", "Co", "Co", "Co", "Co", "Co", "Co", "Co", "Co", "Co", "Co", "Co", "Co", "Co", "Co", "Co", "Co", "Co", "Co", "Co", "Co", "Co", "Co", "Co", "Co", "Co", "Co", "Co", "Co", "Co"], "positions_angstrom": [[5.484, 6.025, 5.5], [9.308, 6.428, 5.918], [4.481, 2.156, 5.817], [7.283, 2.596, 6.27], [4.143, 5.379, 6.612], [2.456, 1.751, 6.638], [7.542, 4.918, 6.705], [5.84, 1.455, 6.784], [2.725, 4.014, 6.606], [5.454, 4.443, 7.593], [0.782, 0.296, 7.666], [4.092, 0.344, 7.735], [5.765, 1.886, 8.756], [2.425, 2.093, 8.892], [7.867, 4.472, 8.924], [3.652, 4.917, 9.601], [4.082, 0.858, 9.661], [5.743, 4.022, 9.783], [0.618, 0.554, 9.878], [2.289, 3.722, 9.985], [6.036, 6.322, 10.058], [5.455, 0.091, 10.687], [3.979, 2.518, 10.739], [7.451, 2.664, 10.864], [2.2, 4.182, 11.884], [5.635, 4.306, 12.163], [0.939, 0.062, 12.175], [3.618, 0.534, 12.794], [7.378, 3.154, 12.77], [9.086, 6.308, 12.924], [3.898, 2.841, 13.018], [5.602, 5.98, 13.268], [5.999, 1.925, 13.308], [1.814, 2.342, 13.727], [7.454, 4.848, 13.73], [3.803, 4.972, 14.125], [11.834, 4.347, 15.753], [10.779, 2.1, 16.035], [12.942, 6.645, 15.883], [9.519, 4.32, 15.901], [8.448, 2.088, 15.699], [10.665, 6.441, 15.648], [14.118, 4.421, 15.681], [12.963, 2.018, 15.428], [15.264, 6.607, 15.998], [11.717, 5.669, 17.748], [10.604, 3.481, 17.863], [9.436, 1.239, 17.878], [9.413, 5.645, 17.842], [8.269, 3.428, 17.708], [7.147, 1.19, 17.599], [14.005, 5.594, 17.814], [12.903, 3.373, 17.658], [11.8, 1.21, 17.908], [11.802, 4.328, 19.847], [10.694, 2.105, 19.847], [12.909, 6.551, 19.847], [9.493, 4.328, 19.847], [8.385, 2.105, 19.847], [10.6, 6.551, 19.847], [14.111, 4.328, 19.847], [13.004, 2.105, 19.847], [15.218, 6.551, 19.847], [11.77, 5.81, 21.851], [10.663, 3.587, 21.851], [9.556, 1.364, 21.851], [9.461, 5.81, 21.851], [8.354, 3.587, 21.851], [7.247, 1.364, 21.851], [14.08, 5.81, 21.851], [12.972, 3.587, 21.851], [11.865, 1.364, 21.851]]}, "run_times": ["search of a film's placings with PET-MAD (72 atoms): 100 s on 16 vCPUs (AMD EPYC).", "r²SCAN+rVV10 relaxation of a slab, 5 runs (36 to 72 atoms): 53 to 770 s each on 16 vCPUs (AMD EPYC, Intel Xeon).", "r²SCAN+rVV10 levels of a slab (72 atoms): 91 s on 16 vCPUs (AMD EPYC)."]}